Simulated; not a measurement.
{"material": "amorphous Ti₆₂Ge₂₇Zr₁₁ oxide", "nominal_atomic_percent": {"Ge": 9.0, "O": 66.67, "Ti": 20.67, "Zr": 3.67}, "how_its_cells_were_made": "The learned potential PET-MAD-S 1.6 cooled 6 melts of about 100 atoms (starting temperature 3000 to 3700 K) at 66 to 81 K/ps, with its pressure corrected to DFT's, to 45% of their starting temperature, and then to 300 K in a few ps. VASP, in r²SCAN+rVV10 without spin, then relaxed each glass's atoms and volume at 0 K. Springs kept the hot anions from pairing. So fast a quench leaves more disorder than a real glass has, and the composition may really crystallise or unmix.", "cell": "Number 6 of 6. One cell's values scatter about the glass's.", "atoms_in_the_cell": {"Ge": 9, "O": 66, "Ti": 21, "Zr": 3}, "structure": {"method": "A learned potential's quench, last relaxed in r²SCAN+rVV10 by our DFT code.", "cubic_cell_side_angstrom": 10.745, "positions_angstrom": {"Ge": [[8.02, 7.4, 2.48], [7.25, 2.17, 3.46], [3.98, 10.63, 4.08], [1.12, 1.69, 5.15], [5.85, 5.2, 6.44], [6.16, 8.23, 10.68], [3.37, 6.31, 2.61], [3.17, 7.28, 10.5], [7.56, 4.7, 0.93]], "O": [[5.14, 6.7, 5.58], [0.81, 0.22, 6.22], [3.15, 2.5, 2.3], [6.38, 3.47, 7.22], [0.15, 4.35, 3.04], [4.29, 1.58, 4.73], [4.1, 4.72, 2.55], [7.82, 5.54, 2.46], [6.42, 8.83, 9.05], [5.22, 1.56, 0.73], [3.6, 10.6, 2.33], [8.55, 5.29, 10.36], [8.73, 7.67, 8.89], [2.43, 6.6, 1.19], [9.73, 2.0, 8.98], [4.5, 5.32, 7.63], [2.12, 3.22, 4.69], [3.32, 10.35, 6.77], [2.93, 9.04, 10.63], [2.18, 0.43, 4.24], [7.01, 6.21, 7.71], [8.99, 8.96, 2.47], [1.09, 0.42, 8.96], [6.39, 9.13, 6.53], [3.59, 2.36, 7.42], [0.48, 8.5, 9.74], [10.61, 1.85, 1.13], [1.3, 3.35, 8.9], [8.57, 3.33, 3.81], [0.17, 1.63, 3.61], [4.09, 8.11, 7.83], [5.73, 9.62, 0.86], [4.64, 7.46, 2.86], [8.55, 3.25, 1.17], [1.42, 8.12, 7.03], [5.96, 4.41, 0.43], [7.46, 7.44, 0.8], [0.59, 10.14, 1.42], [0.17, 2.49, 6.44], [8.99, 7.83, 6.38], [3.41, 8.97, 4.67], [5.83, 0.74, 7.16], [7.36, 5.21, 5.37], [8.45, 1.06, 7.03], [10.47, 6.09, 8.26], [4.25, 0.15, 9.3], [9.87, 9.77, 7.83], [4.9, 7.02, 10.6], [10.29, 5.02, 5.47], [8.88, 0.01, 0.14], [2.46, 6.43, 9.17], [8.93, 4.11, 7.79], [2.22, 6.23, 3.93], [6.83, 1.72, 5.06], [4.86, 4.01, 5.32], [2.47, 0.81, 0.26], [7.37, 2.23, 9.68], [8.57, 10.16, 4.92], [5.82, 2.93, 2.86], [7.06, 7.89, 3.86], [5.67, 10.11, 4.35], [9.37, 6.87, 3.69], [1.86, 5.29, 6.49], [3.54, 3.33, 10.36], [8.31, 1.07, 2.59], [0.41, 8.88, 4.68]], "Ti": [[7.13, 0.01, 5.75], [4.4, 0.03, 0.48], [5.34, 8.07, 4.44], [1.89, 9.37, 5.77], [4.68, 9.89, 7.79], [8.79, 5.16, 4.38], [5.04, 2.25, 6.45], [10.35, 0.69, 7.63], [8.67, 5.76, 8.68], [9.99, 2.94, 2.54], [7.41, 8.01, 7.62], [9.47, 10.55, 1.8], [4.6, 3.29, 1.0], [7.87, 2.54, 7.97], [10.56, 8.05, 8.14], [1.32, 9.96, 10.41], [8.93, 1.84, 10.56], [9.43, 8.52, 4.74], [1.27, 4.92, 4.68], [4.11, 3.25, 3.83], [3.21, 6.55, 7.52]], "Zr": [[2.67, 1.97, 9.17], [1.79, 1.03, 2.19], [0.36, 4.28, 7.51]]}}, "density": {"method": "The volume that VASP's r²SCAN+rVV10 gave after the learned potential's quench.", "known_error": "It was 4% from the measured density (root mean square) in 45 oxide glasses and dense films.", "g_per_cm3": 4.0}, "thermal_conductivity": {"method": "Calculated by the harmonic theory of Allen and Feldman, in r²SCAN+rVV10 without spin, by our plane-wave PAW DFT code. That relaxed the cell's atoms again at its volume, to 0.003 eV/Å, and found its force constants by perturbation theory, at 500 eV and Γ. They were interpolated to 4×4×4 wavevectors, with the long-ranged forces of the Born charges. A mode's diffusivity sums its couplings to the others by the heat flux, and we gave that sum's delta function a Gaussian's standard deviation of 1.2 meV, which is four spacings of the lower half of the modes. The modes have Bose–Einstein statistics, and the structure is frozen at every temperature. Anharmonicity, the long free paths of sound waves, any electrons' heat and a film's interfaces are left out.", "known_error": "It usually reads low, and it failed its check on films. For about 55 bulk oxide glasses at room temperature, it gave a median 0.8 of the measured value, and 0.65 to 1.1 for eight in ten. About a quarter of those were measured as diffusivities, which we multiplied by our own heat capacities. For 19 oxide and nitride films the median was 0.8 too, but that range was 0.5 to 1.6, and it predicted the changes between one laboratory's films no better than assuming none. In–Zn and In–Ga–Zn oxides read 0.45 to 0.75, and no oxide of Hf or Zr could be checked. Other temperatures are nearly unchecked, and the cold values can be much lower still, as Si₃N₄'s was at 100 K.", "at_300_k_w_per_m_k": 0.956, "along_x_y_and_z_at_300_k_w_per_m_k": [0.926, 1.02, 0.921], "by_temperature_w_per_m_k": {"100 K": 0.466, "150 K": 0.653, "200 K": 0.787, "250 K": 0.884, "300 K": 0.956, "400 K": 1.05, "500 K": 1.1, "600 K": 1.14}}, "dielectric_response": {"method": "Perturbation theory in r²SCAN+rVV10 by our DFT code, on a shifted 2×2×2 mesh, with the ions' part from the harmonic modes at Γ. One soft mode can dominate that part in a cell.", "known_error": "These weren't themselves checked against measurements. In 356 oxide cells both constants were a median 2% above those of a method in VASP, whose static constant erred by about 25% against measured oxides. That one was 1.6 to 1.8 times too high for five of nine films with much La or Zr, and only 0.4 to 0.6 of the four highest measured constants, those of Nb₂O₅, SrTa₂O₆, LaLuO₃ and a bismuth borate.", "electronic_dielectric_constant": 4.39, "static_dielectric_constant": 19.8, "mean_born_charges_e": {"Ge": 4.19, "O": -2.35, "Ti": 4.82, "Zr": 5.3}}, "run_times": ["r²SCAN+rVV10 relaxation, perturbation theory with a field and Allen–Feldman sums in our DFT code (99 atoms): 514 s on 16 vCPUs (AMD EPYC)."]}